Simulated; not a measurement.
{"formula": "In2TiO5", "space_group": "Pnma", "property": "Seebeck coefficient against doping and temperature", "of": {"carriers": "holes"}, "method": {"name": "Boltzmann equation at a constant relaxation time, on HSE06's bands with spin–orbit coupling, as our own script fitted them to its levels and r²SCAN's", "program": "The DFT code and BoltzTraP2 26.3.1", "known_error": "In our only tests with gaps over 1 eV in r²SCAN, on three oxides and TiCoSb, whose gaps reach 2.2 eV, it fell short of all 14 measured coefficients, typically by a third. Our checks add no k-points between the lines that a note describes, so a value can occasionally be off by several times what they show, above all where many bands cross near an edge, as in a supercell."}, "notes": ["Each mass is that of one parabolic band with as many holes and the same conductivity or Seebeck coefficient.", "The values without an axis are for grains of all orientations side by side.", "While one sign of carrier conducts, the coefficient depends on how the relaxation time changes with energy, and not on its length. The second set of values has scattering in proportion to the density of states, which in doped crystals missed measurements by more, nearly always falling short, and sometimes had the wrong sign.", "Doping only moves the Fermi level in the static crystal's bands, which is crude at 10²¹ per cm³. Phonon drag and polarons are left out, and whether the crystal can be so doped or so heated isn't calculated.", "The remaining notes are on the crystal's structure and ground state.", "The gap in r²SCAN is typically 20 to 30% too narrow, by our tests."], "caution": "Some of these results are doubtful; see the notes after them.", "structure": {"cell": {"a": 7.277, "b": 3.5, "c": 14.955}, "sites": [["In", "4c", 0.0999, 0.25, 0.0835], ["In", "4c", 0.1725, 0.25, 0.7395], ["Ti", "4c", 0.1088, 0.25, 0.4222], ["O", "4c", 0.2411, 0.25, 0.3195], ["O", "4c", 0.3464, 0.25, 0.4957], ["O", "4c", 0.3714, 0.25, 0.1487], ["O", "4c", 0.4264, 0.25, 0.9545], ["O", "4c", 0.4391, 0.25, 0.6756]], "relaxed_in": "r²SCAN", "starting_structure": "a calculated one from the Materials Project"}, "values": {"net_doping_per_cm3": [1e+18, 1e+19, 1e+20, 1e+21], "seebeck_coefficient_microvolt_per_K": {"300 K": [786, 588, 389, 192], "600 K": [856, 658, 459, 262], "900 K": [899, 701, 503, 305]}, "seebeck_coefficient_with_scattering_by_density_of_states_microvolt_per_K": {"300 K": [753, 555, 356, 161], "600 K": [840, 642, 443, 249], "900 K": [897, 699, 500, 305]}, "seebeck_coefficient_by_axis_microvolt_per_K": {"a": {"300 K": [776, 577, 379, 182], "600 K": [838, 640, 442, 244], "900 K": [879, 681, 482, 285]}, "b": {"300 K": [794, 596, 398, 201], "600 K": [867, 669, 471, 274], "900 K": [909, 711, 513, 315]}, "c": {"300 K": [null, null, null, null], "600 K": [null, null, null, null], "900 K": [null, null, null, null]}}, "conductivity_over_relaxation_time_1e18_per_ohm_m_s": {"300 K": [0.0057, 0.057, 0.56, 5.1], "600 K": [0.0035, 0.035, 0.35, 3.3], "900 K": [0.0027, 0.027, 0.27, 2.6]}, "conductivity_over_relaxation_time_by_axis_1e18_per_ohm_m_s": {"a": {"300 K": [0.0094, 0.094, 0.93, 8.2], "600 K": [0.0051, 0.051, 0.51, 4.8], "900 K": [0.0037, 0.037, 0.37, 3.5]}, "b": {"300 K": [0.0062, 0.062, 0.61, 5.7], "600 K": [0.0041, 0.041, 0.41, 3.9], "900 K": [0.0034, 0.034, 0.34, 3.3]}, "c": {"300 K": [null, null, null, null], "600 K": [null, null, null, null], "900 K": [null, null, null, null]}}, "fermi_level_below_the_valence_band_top_eV": {"300 K": [-0.19, -0.13, -0.07, 0.0], "600 K": [-0.43, -0.31, -0.19, -0.07], "900 K": [-0.68, -0.5, -0.32, -0.14]}, "conductivity_mass_in_electron_masses": {"300 K": [4.9, 5.0, 5.0, 5.5], "600 K": [8.1, 8.1, 8.1, 8.6], "900 K": [10, 10, 10, 11]}, "seebeck_mass_in_electron_masses": {"300 K": [9.6, 9.6, 9.6, 9.0], "600 K": [8.3, 8.3, 8.3, 8.1], "900 K": [7.7, 7.7, 7.7, 7.6]}, "highest_power_factor_over_relaxation_time_1e10_W_per_m_K2_s": {"300 K": 19, "600 K": 23, "900 K": 25}, "doping_at_that_power_factor_per_cm3": {"300 K": 1e+21, "600 K": 1e+21, "900 K": 1e+21}, "seebeck_coefficient_at_that_power_factor_microvolt_per_K": {"300 K": 192, "600 K": 262, "900 K": 305}, "gap_of_these_bands_eV": 3.69}, "ground_state": {"method": "r²SCAN", "program": "dft", "energy_above_hull_meV_per_atom": 0, "magnetic_order": "none"}, "notes_on_the_results": {"notes": ["The bands are r²SCAN's, corrected by a fit to HSE06's own levels at 38 k-points. Near the edges the fit misses a point that is left out of it by about 3 meV, on average.", "The bands have a gap of 3.69 eV, against a gap of 2.75 eV in r²SCAN with spin–orbit coupling.", "The sums count the calculated bands' states within 1.2 eV of the band edges, with BoltzTraP2's limit on the Fermi function's argument (fd._FD_XMAX) set to 60. For the second set, our script finds the mean squared velocity at each energy in bins of 0.005 meV, on up to eight randomly shifted k-meshes.", "BoltzTraP2 interpolated the bands from 531 k-points that symmetry leaves distinct, and misses further points near the edges by about 3 meV. The crystal's lattice planes lie up to 15.0 Å apart, so each k-point near a band edge was put on a line of 16 across the zone, at right angles to those planes. As a check, the sums were repeated with lines of half as many, and with a Fourier series that is smoother from one line to the next, each time with other random shifts. That changes the given tables of Seebeck coefficients and conductivities by 3% or less, with a coefficient's size taken as at least 86 μV/K and at most 500. Any that it changes by over 5%, or doesn't give, is null, as is an axis's coefficient wherever its conductivity is. So is any mass or power factor that rests on one, or itself changes by over 10%, or whose best doping isn't settled.", "The highest power factor is sought among the dopings of 10¹⁷ to 10²¹ per cm³ that give the coefficient the carriers' own sign, and leave the Fermi level within 0.5 eV of the gap. At 300, 600 and 900 K it is still rising at one of those limits."]}, "run_times": {"this_property": ["r²SCAN+SOC single point with band energies, 14 runs (32 atoms, 30 k-points): from 22 s (bands at 8 k-points) to 5.7 min (bands at 52 k-points) on 16 vCPUs, summing to 28 min.", "Gaussian-process model of a hybrid's correction to the bands, 3 runs: 1 to 2 s each on 4 vCPUs (Intel Xeon), summing to 4 s.", "HSE06+SOC single point with band energies, 5 runs (32 atoms, 18 k-points, bands at 6 k-points, light settings): 2.2 to 3.7 min each on 32 vCPUs (AMD EPYC), summing to 14 min.", "BoltzTraP2, band interpolation and Boltzmann transport, 3 runs (32 atoms, 24 bands): from 33 s to 39 s (both of those: 531 irreducible k-points) on 4 vCPUs (AMD EPYC), summing to 1.8 min.", "Together these used 15 vCPU-hours."]}}